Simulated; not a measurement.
{"formula": "Cs2PbGeCl6", "space_group": "Fm-3m", "property": "refractive index and optical absorption", "method": {"name": "r²SCAN with spin–orbit coupling, by independent particles, with the shift that would give HSE06's gap without the coupling, and without excitons, local fields or phonons", "program": "dft", "known_error": "In our tests it missed 15 measured gaps of compounds of Tl, Pb or Bi by 0.4 eV on average, mostly too low, and eight refractive indices were 4% too high."}, "notes": ["Each transition is smeared by 0.1 eV, which limits how well an onset is placed.", "If this is a halide perovskite, its gap with the coupling is far too narrow: in our tests by 0.5 eV with germanium, and in static cubic cells by 1.1 to 2.1 with tin and 1.5 with lead.", "The remaining notes are on the crystal's structure and ground state.", "Without spin–orbit coupling, the gap in r²SCAN+rVV10 of a compound of Pb, Bi or Po can be far wider than the real one, as it is in PbTe and Bi₂Te₃.", "With spin–orbit coupling a gap in r²SCAN+rVV10 is usually too narrow, so it needn't be nearer the real one than the gap without."], "caution": "Some of these results are doubtful; see the notes after them.", "structure": {"cell": {"a": 10.855}, "sites": [["Cs", "8c", 0.25, 0.25, 0.25], ["Pb", "4a", 0, 0, 0], ["Ge", "4b", 0.5, 0.5, 0.5], ["Cl", "24e", 0.2594, 0, 0]], "relaxed_in": "r²SCAN+rVV10", "starting_structure": "a calculated one from the Alexandria database"}, "values": {"refractive_index_at_long_wavelengths": 2.16, "electronic_permittivity": 4.68, "refractive_index_at_589_nm": 2.39, "abbe_number": null, "onset_of_direct_absorption_at_1_per_μm_eV": 1.3, "onset_above_band_gap_eV": 0.14, "onset_of_direct_absorption_at_10_per_μm_eV": 2.61, "direct_absorption_at_589_nm_per_μm": 4.1, "efficiency_of_an_ideal_solar_cell_0.5_μm_thick_by_direct_absorption_percent": 28.1}, "ground_state": {"method": "r²SCAN+rVV10", "program": "dft", "energy_above_hull_meV_per_atom": 23, "magnetic_order": "none"}, "notes_on_the_results": {"notes": ["Every transition is moved up by 0.36 eV, which without the coupling would make the least direct gap 1.95 eV, as in HSE06. The coupling narrows r²SCAN's least direct gap by 0.79 eV, to 0.80 eV, which the shift makes 1.16 eV. It narrows r²SCAN's band gap by 0.79 eV, and the same change turns the 1.95 eV in HSE06 into 1.16 eV.", "Up to 8 eV, the mean ε₂, smoothed by 0.1 eV, has peaks of 4.0 at 3.8 eV and 3.5 at 5.4 eV.", "Light of 589 nm lies above the direct gap, so the index there is the real part of a complex one, which we haven't tested and which can change fast with the wavelength. The index rises by 0.1586 from 656 to 486 nm, for an Abbe number of 8.8, which doesn't count, since the crystal absorbs at or near those wavelengths.", "Sunlight (AM1.5G) offers 42.0 mA/cm² above the band gap of 1.16 eV, of which a film 500 nm thick on a mirror, with no reflection at its front, absorbs 35.4. With only the radiative loss of a perfect absorber with that gap, a film's efficiency would be 28.1%.", "Without the coupling, by the same functional and shift, absorption would reach 1 per μm at 1.97 eV, which is 0.02 eV above its band gap of 1.95 eV; at 589 nm the absorption would be 2.8 per μm and the index 2.38; a film's efficiency would be 22.6%."]}, "run_times": {"this_property": ["r²SCAN single point, 2 runs (10 atoms): 6 s (3×3×3 k-mesh) and 11 s (5×5×5 k-mesh) on 4 vCPUs (Intel Xeon).", "r²SCAN single point with band energies, 2 runs (10 atoms, 3×3×3 k-mesh): 5 s (bands at 2 k-points) and 9 s (bands at 20 k-points) on 4 vCPUs (Intel Xeon).", "HSE06 single point (10 atoms, 3×3×3 k-mesh): 6 s on 16 vCPUs (Intel Xeon).", "r²SCAN+SOC single point with band energies (10 atoms, 3×3×3 k-mesh, with a search for the band edges over many further k-points): 9 s on 16 vCPUs (Intel Xeon).", "r²SCAN+SOC single point with independent-particle optics (10 atoms, 5×5×5 k-mesh, 25×25×25 k-mesh for the optics, 200 bands): 4.2 min on 16 vCPUs (AMD EPYC).", "r²SCAN single point with independent-particle optics (10 atoms, 5×5×5 k-mesh, 25×25×25 k-mesh for the optics, 100 bands): 68 s on 16 vCPUs (Intel Xeon).", "r²SCAN single point with independent-particle optics (10 atoms, 4×4×4 k-mesh, 100 bands, k·p interpolation between the k-points): 29 s on 4 vCPUs (Intel Xeon).", "Together these used 93 vCPU-minutes."]}}